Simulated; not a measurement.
{"formula": "Sr3Au2", "space_group": "P4/mbm", "property": "relaxed structure and formation energy", "method": {"name": "r²SCAN", "program": "dft", "known_error": "On alloys and other crystals with few anions or none in our tests, it missed measured formation enthalpies by 0.05 eV per atom and volumes by 1.5% on average. Its competing phases and elements may have used any of our builds. Put on one zero, their energies agreed within 0.13 meV per atom in nine of ten, but about one magnetic run in fifty ended in another state."}, "notes": ["A learned potential took the relaxation's first steps, and DFT finished it. No distortion of lower symmetry was looked for, except any that an order of spins or orbitals brings, so the crystal may be unstable against one.", "The values with spin–orbit coupling rest on a further run, with no atom moved. All the others leave it out.", "The hull is built from a list of measured and predicted phases of these elements, in the same method. Most of those were relaxed by a learned potential and then loosely by DFT, which in a few left the potential's cell as it was.", "In our tests the cohesive energies of 22 transition metals missed by 0.4 eV per atom on average, and a compound carries its elements' errors in proportion.", "The states at the Fermi level are averaged over about 0.1 eV.", "A label such as Sr1 counts that element's sites, in the structure's order.", "The formation energy is relative to fcc Sr (ferromagnetic in r²SCAN, unlike the real metal; the moments lower that metal by about 8 meV per Sr atom) and fcc Au."], "structure": {"cell": {"a": 8.405, "c": 4.566}, "sites": [["Sr", "2a", 0, 0, 0], ["Sr", "4h", 0.1617, 0.6617, 0.5], ["Au", "4g", 0.3707, 0.8707, 0]], "relaxed_in": "r²SCAN", "before_relaxation": {"source": "a calculated one from the Open Quantum Materials Database", "space_group": "P4/mbm", "cell": {"a": 8.503, "c": 4.47}, "sites": [["Sr", "2a", 0, 0, 0], ["Sr", "4h", 0.158, 0.658, 0.5], ["Au", "4g", 0.3639, 0.8639, 0]]}}, "values": {"formation_energy_eV_per_atom": -0.672, "energy_above_hull_meV_per_atom": 21, "cohesive_energy_eV_per_atom": 3.12, "band_gap_eV": 0.0, "states_at_fermi_level_per_eV_per_atom": 0.75, "unenhanced_sommerfeld_coefficient_mJ_per_K2_per_mol_of_atoms": 1.76, "density_g_per_cm3": 6.76, "volume_Å3_per_atom": 32.26, "magnetic_order": "none", "formation_energy_with_spin_orbit_eV_per_atom": -0.674, "band_gap_with_spin_orbit_eV": 0.0, "states_at_fermi_level_with_spin_orbit_per_eV_per_atom": 0.73, "dimensions_of_bonding": 3, "is_polar": false, "nearest_neighbours_Å": {"Au–Au": 3.07, "Sr–Au": 3.3}, "neighbours": {"Sr1": "4 Au at 3.30 Å and 8 Sr at 3.89 Å [distorted cuboctahedron]", "Sr2": "6 Au (4 at 3.36 and 2 at 3.37 Å) and 5 Sr (1 at 3.84 and 4 at 3.89 Å)", "Au": "1 Au at 3.07 Å and 8 Sr (2 at 3.30, 4 at 3.36 and 2 at 3.37 Å)"}, "lowest_mixture_of_other_formulas": [{"formula": "Sr5Au4", "space_group": "Pnma", "share_of_atoms": 0.6, "formation_energy_eV_per_atom": -0.751, "structure_is_by_analogy": true}, {"formula": "Sr2Au", "space_group": "Pbca", "share_of_atoms": 0.4, "formation_energy_eV_per_atom": -0.59, "structure_is_by_analogy": true}], "energy_above_that_mixture_meV_per_atom": 15}, "measured": ["Measured on Sr3Au2 (R-3): volume 32.59 Å³/atom (diffraction)."], "notes_on_the_results": {"notes": ["The crystal lies 21 meV per atom above another structure of this formula, a measured one (COD 1510468) in space group R-3. That structure has a formation energy of −0.693 eV per atom and 32.9 Å³ per atom, and is listed with 15 atoms in its primitive cell. On its own mesh of k-points, that structure's gap is zero in r²SCAN.", "No lower state came from starting with parallel or opposed spins."]}, "run_times": {"relaxation_and_ground_state": ["The learned potential PET-MAD, first guess at the structure, which DFT may not use (10 atoms): 14 s on 4 vCPUs (Intel Xeon).", "r²SCAN single point, 8 runs (10 atoms): from 8 s (90 k-points, light settings) to 19 s (300 k-points) on 4 vCPUs (AMD EPYC), summing to 1.8 min.", "r²SCAN single point, 4 runs (spin-polarised, light settings): from 8 s (10 atoms, 90 k-points) to 27 s (20 atoms, 54 k-points) on 16 vCPUs (AMD EPYC), summing to 71 s.", "r²SCAN relaxation (10 atoms, 160 k-points, 5 steps): 10 s on 16 vCPUs (AMD EPYC).", "r²SCAN single point with band energies (10 atoms, 160 k-points, bands at 93 k-points): 14 s on 16 vCPUs (AMD EPYC).", "r²SCAN single point with density of states (10 atoms, 64 k-points, 512-point k-mesh for the density of states): 27 s on 4 vCPUs (AMD EPYC).", "r²SCAN+SOC single point with density of states (10 atoms, 64 k-points, 512-point k-mesh for the density of states): 29 s on 16 vCPUs (AMD EPYC).", "Together these used 43 vCPU-minutes."]}}